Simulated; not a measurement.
{"formula": "UPtGa5", "space_group": "P4/mmm", "property": "altermagnetism and spin splitting", "method": {"name": "r²SCAN", "program": "dft", "known_error": "Its classing of a given order agreed with a second analysis for all 137 antiferromagnets in our tests, so it is as sure as the calculated order and structure."}, "notes": ["These values belong to the calculated collinear order, which may well not be the real one, and another order would have others.", "In the calculated order, spins are opposed in all of the U–U pairs at 4.33 Å and in none at 6.12 Å. The real crystal's pattern can be another.", "The values leave out spin–orbit coupling.", "The remaining notes are on the crystal's structure and ground state.", "A partly filled 5f shell has several states in r²SCAN, and a calculation can end in one that is up to 0.1 eV per atom above the lowest, with another gap and another ranking of the magnetic orders. In our tests, r²SCAN's volumes for metals with moments on uranium ran from 4% too small to 7% too large.", "The moments on uranium are the spins alone, without the orbital moment, which opposes the spin and is usually as large or larger. The real moments on uranium, and their order, may be quite different, and in many such metals they vanish.", "DFT can miss strong correlation in the 5f bands of uranium, so the real states at the Fermi level may be quite different.", "r²SCAN can give a metal moments that are too large, or that the real one lacks, and can choose the wrong order."], "values": {"is_altermagnet": false, "largest_spin_moment_within_a_sphere_μB": 2.18}, "measured": ["Measured: ordered moment 0.24 μB (for U, neutron diffraction)."], "structure": {"cell": {"a": 4.327, "c": 6.873}, "sites": [["U", "1a", 0, 0, 0], ["Pt", "1b", 0, 0, 0.5], ["Ga", "1c", 0.5, 0.5, 0], ["Ga", "4i", 0, 0.5, 0.297]], "relaxed_in": "r²SCAN", "starting_structure": "a calculated one from the Materials Project"}, "ground_state": {"method": "r²SCAN", "program": "dft", "energy_above_hull_meV_per_atom": 0, "magnetic_order": "antiferromagnetic"}, "notes_on_the_results": {"notes": ["It isn't an altermagnet, since a translation takes one spin's atoms to the other's, which makes the two spins' bands the same at every k-point. None of the orders that were searched is one."]}}